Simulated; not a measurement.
{"formula": "GeSb2Te4", "space_group": "Pbam", "property": "surface energy and band edges", "of": {"face": "(1 0 0)", "termination": "Sb, with Te at 0.70 Å and Te at 1.84 Å beneath it as cut"}, "method": {"name": "r²SCAN+rVV10 on a slab, with HSE06 for the band edges that are marked so", "program": "dft", "known_error": "In our tests on ten faces, ionisation energies were on average 0.4 eV off in HSE06 and 0.8 in r²SCAN, and up to 1.1 and 1.7 too low (MgO), and seven faces' affinities 0.3 and 0.4 eV off on average, and up to 0.9 and 1.2; the surface energy is untested."}, "notes": ["Layers, chains or molecules can stay where the learned potential left them, with forces under the limit, so the outer atoms' moves are unsure.", "The cut isn't flat, but goes round some atoms.", "The cut breaks only long contacts, 6.9 Sb–Te (3.63 Å) per nm², for the two new faces together.", "The slab is bare and stoichiometric. A learned potential (PET-OMat) chose its cut and starting positions, from which r²SCAN+rVV10 relaxed it, with its middle held. A reconstruction may have been missed.", "The values leave out spin–orbit coupling.", "The remaining notes are on the crystal's structure and ground state.", "Without spin–orbit coupling, a narrow gap in r²SCAN+rVV10 of a compound of Sb, Te, Hg or Tl can be too wide as well as too narrow."], "caution": "The crystal's structure or ground state is in some doubt; see the notes after the results.", "structure": {"cell": {"a": 8.022, "b": 14.026, "c": 4.152}, "sites": [["Ge", "2a", 0, 0, 0], ["Sb", "4h", 0.1686, 0.3593, 0.5], ["Te", "4g", 0.1021, 0.8003, 0], ["Te", "4h", 0.2444, 0.0512, 0.5]], "relaxed_in": "r²SCAN+rVV10", "starting_structure": "a calculated one from the Alexandria database", "slab": {"atoms": 42, "thickness_A": 24.1, "surface_cell": {"a": 4.15, "b": 14.03, "gamma": 90.0}}}, "values": {"surface_energy_J_per_m2": 0.22, "ionisation_energy_eV": 4.38, "electron_affinity_eV": 4.24, "ionisation_energy_hse06_eV": 4.47, "electron_affinity_hse06_eV": 4.12, "gap_at_face_eV": 0.14, "tensile_surface_stress_averaged_over_directions_N_per_m": 0.2, "outer_atoms_move_out_from_slab_middle_A": {"Sb": 0.01}}, "ground_state": {"method": "r²SCAN+rVV10", "program": "dft", "energy_above_hull_meV_per_atom": 83, "magnetic_order": "none"}, "notes_on_the_results": {"notes": ["The remaining notes are on the crystal's structure and ground state.", "Another structure of this formula, one from Alexandria in space group R-3m, whose strongest bonds, judged by their lengths, form layers, lies 75 meV per atom below the crystal."]}, "run_times": {"this_property": ["The learned potential PET-OMat, first guess at the structure, which DFT may not use (14 atoms): 10 s on 4 vCPUs (AMD EPYC).", "The learned potential PET-OMat, screening and relaxations of candidate slabs, 3 runs (at most 128 atoms): from 42 s (1 face) to 8.3 min (14 faces) on 16 vCPUs, summing to 9.8 min.", "r²SCAN+rVV10 relaxation in a fixed cell, 6 runs (cell with vacuum): from 11 s (14 atoms, 18 k-points, 4 steps) to 70 s (28 atoms, 12 k-points, 9 steps) on 16 vCPUs (AMD EPYC), summing to 5.1 min.", "r²SCAN+rVV10 single point, 7 runs: from 13 s (14 atoms, 8 k-points, cell with vacuum) to 38 s (28 atoms, 8 k-points, cell with vacuum) on 4 vCPUs (AMD EPYC), summing to 2.9 min.", "r²SCAN+rVV10 single point, 5 runs (cell with vacuum): from 20 s (28 atoms, 14 k-points) to 40 s (42 atoms, 14 k-points) on 16 vCPUs (AMD EPYC), summing to 2.4 min.", "r²SCAN+rVV10 single point with band energies, 3 runs (cell with vacuum): from 49 s (28 atoms, 28 k-points, bands at 26 k-points) to 97 s (42 atoms, 14 k-points, bands at 21 k-points) on 16 vCPUs (AMD EPYC), summing to 3.6 min.", "r²SCAN+rVV10 single point with band energies, 2 runs (14 atoms, bands at 1 k-point): 16 s (32 k-points) and 16 s (40 k-points) on 4 vCPUs (AMD EPYC).", "HSE06 single point with band energies (14 atoms, 32 k-points, bands at 6 k-points): 47 s on 32 vCPUs (AMD EPYC).", "HSE06 single point with band energies, 2 runs (14 atoms, 32 k-points): 44 s (bands at 7 k-points) and 46 s (bands at 8 k-points) on 32 vCPUs (AMD EPYC).", "HSE06 single point, 3 runs (cell with vacuum): from 33 s (14 atoms, 8 k-points) to 2.1 min (28 atoms, 8 k-points) on 16 vCPUs (AMD EPYC), summing to 3.8 min.", "Together these used 8.0 vCPU-hours.", "These runs were for 3 cuts of its faces together."]}}